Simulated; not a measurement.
{"formula": "MgHgTe2", "space_group": "C2/c", "property": "band gap", "method": {"name": "HSE06, without phonons or spin–orbit coupling, but for the values that name the coupling", "program": "dft", "known_error": "In our tests on 150 semiconductors to which it gave 1 to 4 eV, HSE06 missed the measured gap by 0.3 eV on average, and was up to about 1 eV too narrow in ionic ones."}, "notes": ["HSE06's band edges were sought on its k-mesh, at points where the ground state's bands lie at or near their edges, and where its own levels pointed to a narrower gap. So a place that symmetry doesn't fix is usually taken from those bands, and is only rough.", "The change that spin–orbit coupling makes to the gap is from HSE06 made self-consistent with it.", "In our tests on 16 gaps under 4 eV, HSE06 with the coupling was 0.2 eV narrower than measured on average, and it can be 1 eV narrower in an ionic crystal.", "Coordinates of k are in the reciprocal axes of the conventional cell."], "caution": "The crystal's structure or ground state is in some doubt; see the notes after the results.", "values": {"band_gap_eV": 1.92, "gap_type": "indirect", "valence_top_at": "near k = (0.05, 0, 0.33)", "conduction_bottom_at": "near k = (0.54, 0.43, −0.24)", "least_direct_gap_eV": 2.18, "least_direct_gap_at": "Γ", "band_gap_with_spin_orbit_eV": 1.81, "least_direct_gap_with_spin_orbit_eV": 2.08}, "structure": {"cell": {"a": 7.536, "b": 4.807, "c": 14.109, "beta": 99.34}, "sites": [["Mg", "4e", 0, 0.2328, 0.25], ["Hg", "4c", 0.25, 0.25, 0], ["Te", "8f", 0.1783, 0.1132, 0.6328]], "relaxed_in": "r²SCAN+rVV10", "starting_structure": "a calculated one from the Alexandria database"}, "ground_state": {"method": "r²SCAN+rVV10", "program": "dft", "energy_above_hull_meV_per_atom": 56, "band_gap_eV": 1.54, "band_gap_with_spin_orbit_eV": 1.44, "magnetic_order": "none"}, "notes_on_the_results": {"notes": ["The remaining notes are on the crystal's structure and ground state.", "Another structure of this formula, one from Alexandria in space group R3m, lies 45 meV per atom below the crystal."]}, "run_times": {"this_property": ["HSE06 single point with band energies, 2 runs (8 atoms): 10 s (15 k-points, bands at 2 k-points) and 19 s (36 k-points, bands at 11 k-points) on 16 vCPUs (AMD EPYC).", "HSE06+SOC single point with band energies (8 atoms, 15 k-points, bands at 2 k-points): 73 s on 16 vCPUs (AMD EPYC).", "Together these used 27 vCPU-minutes."]}}